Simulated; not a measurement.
{"formula": "BaTiS3", "space_group": "Cc", "property": "band gap under pressure", "method": {"name": "r²SCAN, from cells of slightly less and more volume with the shape and atoms relaxed, at 0 K", "program": "dft", "known_error": "In our tests of r²SCAN on nine mostly stiff crystals without moments, the gap's dE/d ln V was on average 1.0 eV from the measured one and its dE/dP 7 meV per GPa, though a soft crystal's error per GPa can be many times that."}, "caution": "Some of these results are doubtful; see the notes after them.", "values": {"gap_slope_with_pressure_meV_per_GPa": null, "gap_slope_with_log_volume_eV": null, "least_direct_gap_slope_with_log_volume_eV": null, "hydrostatic_bulk_modulus_GPa": 37.2}, "measured": ["Measured on BaTiS3 (P63/mmc): bulk modulus 55.4 GPa (powder, synchrotron XRD in a diamond anvil cell)."], "structure": {"cell": {"a": 6.837, "b": 11.795, "c": 5.933, "beta": 97.62}, "sites": [["Ba", "4a", 0, 0.1708, 0], ["Ti", "4a", 0.0072, 0.4777, 0.7136], ["S", "4a", 0.0043, 0.324, 0.4917], ["S", "4a", 0.2522, 0.4251, 0.0352], ["S", "4a", 0.2633, 0.0747, 0.4579]], "relaxed_in": "r²SCAN", "starting_structure": "a calculated one from the Alexandria database"}, "ground_state": {"method": "r²SCAN", "program": "dft", "energy_above_hull_meV_per_atom": 0, "band_gap_eV": 0.66, "magnetic_order": "none"}, "notes_on_the_results": {"notes": ["With 2% less and more volume (steps of 0.02 in ln V), and the shape and atoms relaxed, the pressure changes by +0.81 and −0.68 GPa, which is a bulk modulus of 37.2 GPa. Each 1% of volume changes a by 0.39%, b by 0.32% and c by 0.38%, and the angles too.", "The r²SCAN gap changes by −147 meV when squeezed and by +163 meV when stretched. Those make no single slope. The squeezed side alone gives a dE/d ln V of 7.33 eV and the stretched side 8.13, and neither counts as a result.", "The least direct gap changes by −147 meV when squeezed and by +163 meV when stretched. Those make no single slope. The squeezed side alone gives a dE/d ln V of 7.33 eV and the stretched side 8.13, and neither counts as a result.", "The remaining notes are on the crystal's structure and ground state.", "At its size, the gap in r²SCAN is typically 20 to 40% too narrow, by our tests, and can be under half the real one."]}, "run_times": {"this_property": ["r²SCAN relaxation in a fixed cell, 9 runs (10 atoms, 160 k-points): from 20 s (4 steps) to 36 s (6 steps) on 16 vCPUs (Intel Xeon), summing to 4.5 min.", "r²SCAN single point with band energies, 3 runs (10 atoms, bands at 44 k-points): from 29 s (120 k-points) to 31 s (108 k-points) on 4 vCPUs (Intel Xeon), summing to 90 s.", "Together these used 78 vCPU-minutes."]}}